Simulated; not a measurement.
{"step": "CHCHCHCCHO* + O* → CCHCHCCHO* + OH*", "face": "Ir(111)", "about": "Part of a network of reactions for the thermal atomic layer deposition of Ir on itself. The slab was cut from the crystal at rev-vdW-DF2's lattice (a = 3.859 Å), and is 11.1 Å thick, with its lowest 67% of atoms held. In rev-vdW-DF2's tests of this slab with Cl, CO and an adatom, a finer k-mesh than the energies' moved an energy of adsorption by up to 0.02 eV (1.0%), a wider cell (where the site was the same) by 0.05 eV (2.3%), and more held layers by 0.06 eV (2.9%), where the percentages are of those energies' mean size.", "method": "Plane-wave PAW DFT in our DFT code. rev-vdW-DF2 made the structures and vibrations, from starts that learned potentials proposed, and r²SCAN+rVV10, optB88-vdW and RPBE are single points on those structures. optB88-vdW is close kin to rev-vdW-DF2, so their agreement shows little, and RPBE has no dispersion, so it binds large fragments too weakly. A star marks what is adsorbed. Each fragment is alone in its cell on a clean face, where a film that grows is crowded and rough. Energies are electronic, with no zero-point energy unless they say so. The slab is Ir96, with its lowest 64 atoms held, in a cell of 1.03 nm² by 27.5 Å, with a dipole correction. Its k-mesh is 2×2 shifted for structures and 3×3 shifted for energies, which are extrapolated from a Gaussian smearing of 0.2 eV. Each energy had a search for lower electronic states. rev-vdW-DF2's also tested for a magnet, and the other methods have spin only where it found one. Wavenumbers are with the slab held still, so by the reduced mass the stretch of a bond to one of its atoms is too low, by up to about half where that atom is much the lighter. Reactants and products are each at their lowest found, and apart, from runs that aren't among those timed here. Atoms count as bonded within 1.22 times the sum of their covalent radii plus 0.1 Å, and hollows of different stacking aren't told apart.", "search": "The learned potential PET-MAD began 18 scans and 40 guesses with the bonds half made, and refined the lowest, which it also tried at 24 other places. Another learned potential climbed from 32 copies of the lowest tops. DFT tried 3 of the lowest paths, and a lower one may exist. Moves between sites and conformers are taken to be faster than the step. One calculator jumped between all these structures, which is the likely cause of any warning on its trajectory's energy.", "known_errors": ["Against 15 barriers of small molecules on Ru, Rh, Ir and NiAl, derived from measurements (three are those of functionals that match molecular beams, one of them RPBE), the mean absolute error was 0.41 eV (46% of the mean size) in rev-vdW-DF2, 0.50 (55%) in r²SCAN+rVV10, 0.35 (39%) in optB88-vdW and 0.16 (18%) in RPBE. On average rev-vdW-DF2 put the 7 from the gas 0.56 eV (77%) too low, the 5 splittings on the surface 0.29 eV (31%) too low and the 3 recombinations 0.28 eV (22%) too high. In rev-vdW-DF2, 29 differences between them of over 0.2 eV (0.87 on average) were 58% off, and 86% had the right sign. So rev-vdW-DF2 missed our pass mark (0.2 eV and 25%, with differences under 50% off and 85% right in sign). RPBE met it. Trends between faces are barely tested. No measured case had a halogen, a precursor or a large ligand, or was on Mo or a silicide.", "A random 162 steps were searched again on PET-MAD alone, about three times as hard and from another seed. In rev-vdW-DF2 its top was over 0.1 eV lower (about 14% of a typical barrier) in 24, and that much higher in 11. Only 10 of the lower ones were converged saddles that lead to the products, and those were at most 0.5 eV lower.", "As a test of the program alone, VASP made r²SCAN+rVV10 single points on the same structures for 1099 steps of smaller fragments without spin. Its barriers differed from our DFT code's by a mean 0.004 eV (0.6% of their mean size), and by at most 0.03."], "outcome": "The top is a saddle that was converged on DFT's forces, with a negative curvature along its mode. DFT relaxations from its two sides gave the structures before and after it. Those could stop at 0.05 eV/Å, so either may be a shelf and no true minimum.", "top_above_the_reactants_eV": {"rev-vdW-DF2": 1.46, "r²SCAN+rVV10": 1.54, "optB88-vdW": 1.48, "RPBE": 1.47, "range": "0.08 eV, 5% of their mean size (0.08 eV without RPBE)"}, "reaction_energy_eV": {"rev-vdW-DF2": 0.25, "r²SCAN+rVV10": 0.21, "optB88-vdW": 0.33, "RPBE": 0.27, "range": "0.12 eV, 45% of their mean size (0.12 eV without RPBE)", "signs": "agree"}, "rates": {"about": "By transition-state theory, at kT/h over the highest in free energy of the top and the two sides, with no tunnelling, diffusion or count of equivalent paths. Where two fragments meet, a constant is per site, and is to be multiplied by both coverages. The adsorbate's atoms vibrate harmonically on a rigid slab, with imaginary modes and those under 50 cm⁻¹ raised to that, which understates the entropy of what is loosely bound.", "°C": [200, 300, 400], "forward": {"rev-vdW-DF2_zero_point_change_to_the_top_eV": -0.14, "rev-vdW-DF2_prefactor_over_the_top_at_300_°C_per_s": "1.3e+13", "log10_rate_constant_per_s": {"rev-vdW-DF2": [-0.9, 1.6, 3.3], "r²SCAN+rVV10": [-1.9, 0.8, 2.7], "optB88-vdW": [-1.2, 1.3, 3.1], "RPBE": [-1.0, 1.5, 3.3], "range": [1.0, 0.8, 0.6], "range_without_RPBE": [1.0, 0.8, 0.6]}}, "backward": {"rev-vdW-DF2_zero_point_change_to_the_top_eV": -0.12, "rev-vdW-DF2_prefactor_over_the_top_at_300_°C_per_s": "6.3e+12", "log10_rate_constant_per_s": {"rev-vdW-DF2": [1.2, 3.2, 4.7], "r²SCAN+rVV10": [-0.2, 2.1, 3.7], "optB88-vdW": [1.7, 3.7, 5.1], "RPBE": [1.3, 3.3, 4.7], "range": [1.9, 1.6, 1.4], "range_without_RPBE": [1.9, 1.6, 1.4]}}}, "in_rev-vdW-DF2": {"apart": {"CHCHCHCCHO*": "C to 2 Ir (×2); C to 1 Ir (×2); O to 1 Ir", "O*": "O to 3 Ir", "CCHCHCCHO*": "C to 3 Ir; C to 1 Ir (×2); C to 2 Ir; O to 1 Ir", "OH*": "O to 2 Ir"}, "along_the_path": {"before": {"eV_against_the_top_on_the_structures_mesh": -1.21, "parting_C1–H2_Å": 1.1, "forming_H2–O11_Å": 2.83, "bonded": "C to 2 Ir (×2); C to 1 Ir (×2); O to 1 Ir; O to 3 Ir"}, "top": {"eV_against_the_top_on_the_structures_mesh": 0.0, "parting_C1–H2_Å": 1.4, "forming_H2–O11_Å": 1.24, "bonded": "C to 2 Ir (×2); C to 1 Ir (×2); O to 1 Ir; O to 2 Ir"}, "after": {"eV_against_the_top_on_the_structures_mesh": -0.88, "parting_C1–H2_Å": 2.55, "forming_H2–O11_Å": 0.98, "bonded": "C to 3 Ir; C to 1 Ir (×2); C to 2 Ir; O to 1 Ir; O to 2 Ir"}}, "at_the_top": {"bonds_to_the_slab_Å": {"C1–Ir(s)": [1.99, 2.12], "C3–Ir(s)": [2.3], "C5–Ir(s)": [2.22], "C7–Ir(s)": [2.07, 2.14], "O10–Ir(s)": [2.1], "O11–Ir(s)": [2.04, 2.12]}, "own_bonds_Å": {"C1–H2": 1.4, "C1–C3": 1.45, "C3–C5": 1.42, "C5–C7": 1.48, "C7–C8": 1.43, "C8–O10": 1.27, "H2–O11": 1.24}, "bader_charge_e": -1.19, "bader_charges_e": {"C1": -0.4, "C3": -0.07, "C5": -0.07, "C7": -0.22, "C8": 0.8, "O10": -1.03, "O11": -0.84}, "work_function_eV": {"clean": 5.75, "with_it": 4.87}, "d_band_centre_of_the_bonded_atoms_when_clean_eV": -2.13, "largest_move_of_a_slab_atom_Å": 0.3, "wavenumbers_cm-1": "1555i 113 180 213 270 277 308 332 346 392 410 488 495 555 593 607 759 832 895 904 1006 1056 1092 1130 1169 1299 1315 1347 1374 1440 2955 3049 3062", "structure_Å": "C1 0.00 0.00 1.63; H2 -0.57 1.24 1.95; C3 -0.01 -1.32 2.22; H4 -0.88 -1.68 2.78; C5 1.22 -2.03 2.20; H6 1.36 -2.94 2.80; C7 2.39 -1.26 1.72; C8 3.40 -0.73 2.58; H9 3.36 -0.90 3.67; O10 4.38 -0.04 2.16; O11 -0.92 2.40 1.64; Ir(s) -1.08 0.02 -0.05; Ir(s) 1.64 0.14 0.29; Ir(s) 0.31 -2.36 0.20; Ir(s) 3.09 -2.24 0.04; Ir(s) 4.45 0.15 0.07; Ir(s) -2.37 2.49 0.11; Ir(s) 0.33 2.57 0.03"}}, "run_times": ["a search for a fragment's poses with the learned potential PET-MAD (106 atoms): 1,256 s on 16 vCPUs (AMD EPYC).", "a search for a step's saddles with the learned potential PET-MAD (107 atoms): 2,253 s on 16 vCPUs (AMD EPYC).", "rev-vdW-DF2 search for a saddle and its ends in our DFT code, with the learned potential PET-MAD choosing the steps (107 atoms): 1,455 s on 16 vCPUs (AMD EPYC).", "rev-vdW-DF2 relaxation of a slab in our DFT code (96 atoms): 58 s on 16 vCPUs (AMD EPYC).", "rev-vdW-DF2 single point on a slab in our DFT code, with a search for lower electronic states, 3 runs (96 to 107 atoms): 30 to 630 s each on 16 vCPUs (AMD EPYC).", "r²SCAN+rVV10 single point on a slab in our DFT code, with a search for lower electronic states, 2 runs (96 to 107 atoms): 206 to 393 s each on 16 vCPUs (AMD EPYC).", "optB88-vdW single point on a slab in our DFT code, with a search for lower electronic states, 2 runs (96 to 107 atoms): 52 to 94 s each on 16 vCPUs (AMD EPYC).", "RPBE single point on a slab in our DFT code, with a search for lower electronic states, 2 runs (96 to 107 atoms): 39 to 112 s each on 16 vCPUs (AMD EPYC).", "searches for saddles and their ends with a learned potential, and not DFT (107 atoms): 16 s on one shared H100.", "rev-vdW-DF2 force constants of an adsorbate by finite differences in our DFT code, 2 runs (107 atoms): 725 to 882 s each on 16 vCPUs (AMD EPYC)."]}